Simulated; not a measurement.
{"formula": "Y3ScGa12", "space_group": "P4/mmm", "property": "Bader charges", "method": {"name": "r²SCAN, with Bader's analysis of the density", "program": "our DFT code", "known_error": "In our tests on over 100 crystals, our DFT code's and VASP's mean charges of an element differed by 0.01 e in the median, and by about 0.3 e at most, in perchlorates, where our DFT code's match a calculation with all the electrons."}, "notes": ["Sites are numbered by element in the order of the structure's list, and are given only where an element's atoms differ by 0.05 e or more.", "A Bader charge is not an oxidation state: in a salt it's usually smaller, and in an alloy it also counts how the atoms share the space.", "Our own script averages the atoms' charges, and gives any maximum of the density on a bond between two like atoms of a non-metal or metalloid to those atoms.", "Electrons between the atoms, as in an electride, count as an atom's unless the density has a maximum there."], "values": {"mean_charges_e": {"Y": 1.47, "Sc": 1.42, "Ga": -0.49}, "charges_of_unlike_sites_e": {"Ga1": -0.49, "Ga2": -0.43, "Ga3": -0.51, "Ga4": -0.48, "Ga5": -0.49}, "mean_basin_volumes_Å3": {"Y": 15.1, "Sc": 11.5, "Ga": 20.0}}, "structure": {"cell": {"a": 4.204, "c": 16.824}, "sites": [["Y", "1a", 0, 0, 0], ["Y", "2g", 0, 0, 0.255], ["Sc", "1b", 0, 0, 0.5], ["Ga", "1c", 0.5, 0.5, 0], ["Ga", "1d", 0.5, 0.5, 0.5], ["Ga", "2h", 0.5, 0.5, 0.2513], ["Ga", "4i", 0, 0.5, 0.1272], ["Ga", "4i", 0, 0.5, 0.3822]], "relaxed_in": "r²SCAN", "starting_structure": "a calculated one from the Alexandria database"}, "ground_state": {"method": "r²SCAN", "program": "our DFT code", "energy_above_hull_meV_per_atom": 44, "magnetic_order": "none"}, "run_times": {"this_property": ["Our DFT code, r²SCAN single point with Bader charges (16 atoms, 726 k-points): 21 s on 16 vCPUs (AMD EPYC)."]}}